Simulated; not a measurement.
{"formula": "K2PtAs2", "space_group": "Cmcm", "property": "electric field gradients and quadrupole couplings", "method": {"name": "r²SCAN+rVV10", "program": "dft", "known_error": "In our tests on 74 crystals, 83 quadrupole couplings of various elements lay typically 10% from the measured ones, and within 25% four times in five, though small ones can be far off."}, "notes": ["The gradients are for atoms at rest. Vzz is the tensor's principal value of largest size. A coupling is the size of eQVzz/h, for the isotope's tabulated quadrupole moment Q (Stone, IAEA, INDC(NDS)-0833, 2021). A site's number counts its element's sites in the structure's order.", "Spin–orbit coupling is left out, which can move the gradients at and beside Pt. In our tests it moved some heavy elements' by next to nothing, and Bi's in Bi₂Se₃ by over half."], "caution": "Some of these results are doubtful; see the notes after them.", "structure": {"cell": {"a": 6.339, "b": 14.304, "c": 6.02}, "sites": [["K", "4c", 0, 0.203, 0.25], ["K", "4c", 0, 0.5806, 0.25], ["Pt", "4a", 0, 0, 0], ["As", "8g", 0.1913, 0.888, 0.25]], "relaxed_in": "r²SCAN+rVV10", "starting_structure": "a calculated one from the Materials Project"}, "values": {"sites": {"K1": {"Vzz_1e21_V_per_m2": 2.38, "asymmetry": 0.98, "isotope": "39K", "quadrupole_coupling_size_MHz": 3.47, "highest_NQR_line_MHz": 1.99}, "K2": {"Vzz_1e21_V_per_m2": 1.9, "asymmetry": 0.62, "isotope": "39K", "quadrupole_coupling_size_MHz": 2.77, "highest_NQR_line_MHz": 1.47}, "Pt": {"Vzz_1e21_V_per_m2": null}, "As": {"Vzz_1e21_V_per_m2": 13.6, "asymmetry": 0.11, "Vzz_axis": "at 16° to its shortest bond (to As)", "isotope": "75As", "quadrupole_coupling_size_MHz": 102, "highest_NQR_line_MHz": 51.3}}}, "ground_state": {"method": "r²SCAN+rVV10", "program": "dft", "energy_above_hull_meV_per_atom": 8, "magnetic_order": "none"}, "notes_on_the_results": {"notes": ["In 10²¹ V/m², Vzz comes out as +9.31 (asymmetry 0.12) at Pt. That isn't given as a value, since it's what is left of large parts that cancel, on which our codes have disagreed.", "Among the atoms of As, Vzz lies along 2 different directions.", "By Löwdin's projections, As's p orbital along the axis of Vzz holds 1.08 electrons, and the two across it 1.40 each on average. These counts move charge from anions to cations, so they compare only between sites with like neighbours, and to about 0.03 electron. In our tests such counts followed large changes of a gradient, but not always those of about 10%.", "Where the asymmetry is near 1, Vzz's sign and axis say little.", "The remaining notes are on the crystal's structure and ground state.", "In r²SCAN+rVV10, a gap as narrow as this crystal's is often half the real one, or less."]}, "run_times": {"this_property": ["r²SCAN+rVV10 single point with electric field gradients (10 atoms, 144 k-points): 19 s on 4 vCPUs (AMD EPYC).", "r²SCAN+rVV10 single point (10 atoms, 144 k-points): 26 s on 4 vCPUs (AMD EPYC).", "Together these used 3.0 vCPU-minutes."]}}